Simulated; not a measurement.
{"formula": "Pr3IrO7", "space_group": "Cmcm", "property": "dielectric response", "method": {"name": "PBEsol+U (U = 2.5 eV on Ir) perturbation theory, at 0 K, in its magnetic order and averaged over that order's domains", "program": "our DFT code", "known_error": "In our tests of PBEsol on magnetic insulators, nearly all with a U, the electronic permittivity was typically 17% above the measured one (17 crystals, whose mean errors ran from 5 to 40%), and the static one typically 15% off, mostly too high, and at worst by about 43% (19, many measured at room temperature), but no tested crystal had a moment on a 4d or 5d metal."}, "notes": ["The indices and the reflectance, at normal incidence, hold well below the gap and above the vibrations, and the polarisability is by Clausius and Mossotti's relation. A single permittivity is a mean over directions, and the single index and the reflectance follow from the mean electronic permittivity. The principal indices are listed lowest first, and the birefringence is their spread.", "Tensors have x along a and y in the plane of a and b, and a Born tensor is that of the atom at its site's listed position, with a row for each direction of the field. An element's sites are numbered in the structure's order.", "The listed frequencies are harmonic, at Γ and transverse, with each degenerate set given once, and a negative one is imaginary. Stability away from Γ wasn't calculated.", "The values leave out spin–orbit coupling.", "The remaining notes are on the crystal's structure and ground state.", "A real form can lie above another if it is made at high pressure or temperature. DFT can also misrank two forms, as r²SCAN puts rutile above anatase, and hcp Co above bcc.", "Pr is calculated as trivalent, with its 4f electrons held in the core, so their moment and levels are left out. Its PAW file is pslibrary's, regenerated with an added f projector that was set by agreement with VASP.", "Pr's filled 4f level can really lie above the anions' bands, and narrow the gap greatly.", "The ground state's values with spin–orbit coupling are our DFT code's without it, plus the changes that VASP finds in r²SCAN, since our DFT code can't add it with our PAW files that hold 4f electrons in the core.", "The magnetic orders were compared without spin–orbit coupling, which is strong on Ir, and can change which is lowest.", "r²SCAN can choose the wrong magnetic order, or give one to a crystal that really has none."], "caution": "Some of these results are doubtful; see the notes after them.", "values": {"static_permittivity": null, "electronic_permittivity": 7.3, "ionic_permittivity": null, "refractive_index": 2.7, "principal_refractive_indices": [2.678, 2.697, 2.731], "birefringence": 0.053, "reflectance_below_the_gap": 0.211, "electronic_polarisability_Å3_per_formula_unit": 24.9, "static_permittivity_tensor": null, "electronic_permittivity_tensor": [[7.17, 0, 0], [0, 7.28, 0], [0, 0, 7.46]], "born_charges_e": [{"site": "Pr1", "mean": 4.32, "tensor": [[3.49, 0, 0], [0, 4.7, -0.07], [0, 0.39, 4.77]]}, {"site": "Pr2", "mean": 4.34, "tensor": [[5.21, -0.02, 0], [-0.48, 4.08, 0], [0, 0, 3.74]]}, {"site": "Ir", "mean": 5.05, "tensor": [[5.02, 0, 0], [0, 5.59, 0.16], [0, -1.22, 4.55]]}, {"site": "O1", "mean": -2.18, "tensor": [[-1.67, 0, 0], [0, -0.76, 0], [0, 0, -4.1]]}, {"site": "O2", "mean": -2.97, "tensor": [[-3.08, -0.04, 0], [0.18, -3.17, 0], [0, 0, -2.65]]}, {"site": "O3", "mean": -2.48, "tensor": [[-2.77, 1.21, -0.12], [1.14, -2.83, 0.12], [-0.28, 0.22, -1.85]]}], "infrared_active_frequencies_cm-1": [-57, -45, 89, 99, 117, 119, 126, 136, 165, 197, 205, 214, 269, 280, 295, 309, 327, 382, 387, 403, 419, 430, 469, 501, 511, 512, 555, 562, 608], "permittivity_that_each_adds": null, "other_optical_frequencies_cm-1": [-145, 82, 92, 103, 105, 110, 143, 145, 151, 165, 181, 213, 247, 275, 289, 301, 341, 341, 362, 364, 365, 375, 380, 383, 394, 449, 454, 456, 524, 534, 577, 622, 659, 683], "highest_polar_longitudinal_frequency_cm-1": 653}, "structure": {"cell": {"a": 11.129, "b": 7.445, "c": 7.567}, "sites": [["Pr", "4a", 0, 0, 0], ["Pr", "8g", 0.2204, 0.3112, 0.25], ["Ir", "4b", 0, 0.5, 0], ["O", "4c", 0, 0.4098, 0.25], ["O", "8g", 0.131, 0.0278, 0.25], ["O", "16h", 0.1254, 0.3184, 0.541]], "relaxed_in": "r²SCAN", "starting_structure": "a calculated one from the Materials Project"}, "ground_state": {"method": "r²SCAN", "program": "our DFT code", "energy_above_hull_meV_per_atom": 6, "magnetic_order_without_4f_moments": "antiferromagnetic"}, "notes_on_the_results": {"notes": ["In r²SCAN the gap is under 0.3 eV, so the crystal was relaxed again in PBEsol+U, with a U of 2.5 eV on Ir. These results are for that crystal, and the structure that is given is the one from which it began. The new cell is 1.8% smaller, and its gap on the k-mesh is 0.42 eV.", "The least direct gap is only 0.45 eV in PBEsol+U, whose gaps are usually too narrow, so the electronic permittivity and the figures that grow with it may be too large. In our tests r²SCAN's ε∞ was 7% above measurement in GaAs, but 29% in Cu₂O, whose band edge has d states.", "The static permittivity is too unsure to count as a result. A vibration at Γ is imaginary, at 145i cm⁻¹, so in PBEsol+U the crystal would distort, unless zero-point motion or heat holds it. The ions' response holds only at a minimum. Moving the atoms along the vibration at 145i cm⁻¹ would lower the space group to C2/c. From the electrons and the real vibrations alone, the static permittivity would be 20.3 along a, 24.5 along b and 18.3 along c, with a mean of 21.0. That leaves out a polar vibration that came out imaginary or at zero, so a real crystal's value may be far higher for a field along that vibration's dipole.", "The lowest optical vibration's kinetic energy is 53% O and 47% Pr, and the highest one's 100% O.", "By site, the lowest vibration's kinetic energy is 52% O3 and 47% Pr2.", "With so narrow a gap the electronic permittivity can be far off.", "The structure's symmetry forbids piezoelectricity.", "The remaining notes are on the crystal's structure and ground state.", "The crystal lies 6 meV per atom above another structure of this formula, one built by analogy with a form of Pr₃MoO₇, in space group P2_12_12_1.", "The ground state's band edges weren't searched for again with spin–orbit coupling, so its gap with that may be too wide.", "Without a U, the gap in r²SCAN of a compound with moments on an open d shell can be several times too narrow.", "By the formula's charges, its Ir has four 5d electrons, and in an octahedron spin–orbit coupling usually leaves such an ion with no moment (J = 0). So the real crystal may well have no moments on Ir, and no order of them. In our tests K₂OsBr₆ and Ba₂YIrO₆ kept their moments even with the coupling, though both are really non-magnetic (Warzanowski et al., doi:10.1103/PhysRevB.108.125120, 2023; and Hammerath et al., arXiv:1707.06027, 2017)."]}, "run_times": {"this_property": ["Our DFT code, PBEsol+U single point, 8 runs (44 atoms, spin-polarised): from 14 s (18 k-points) to 73 s (96 k-points) on 16 vCPUs (AMD EPYC), summing to 4.1 min.", "Our DFT code, PBEsol+U search for the lowest filling of the orbitals (44 atoms, 4 k-points, spin-polarised, light settings): 5.2 min on 4 vCPUs (Intel Xeon).", "Our DFT code, PBEsol+U relaxation (44 atoms, 36 k-points, spin-polarised, 6 steps): 96 s on 16 vCPUs (AMD EPYC).", "Our DFT code, PBEsol+U single point with band energies, 3 runs (44 atoms, 75 k-points, spin-polarised): from 87 s (bands at 17 k-points) to 2.4 min (bands at 66 k-points) on 16 vCPUs (AMD EPYC), summing to 5.6 min.", "Our DFT code, PBEsol+U DFPT Γ-point phonons, permittivity and Born charges with their ground state (44 atoms, 75 k-points, 144-point k-mesh for the field's response in a reduced basis, spin-polarised): 5.1 h on 32 vCPUs (Intel Xeon).", "Together these used 166 vCPU-hours."]}}